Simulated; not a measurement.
{"material": "amorphous C₉₁H₉ at 2.375 g/cm³", "nominal_atomic_percent": {"C": 91.0, "H": 9.0}, "how_its_cells_were_made": "Learned potentials (NEPs) cooled 6 melts of about 110 atoms (starting temperature 4000 K) at 140 to 560 K/ps, at the stated density. Of several coolings of each, the amorphous one of lowest energy was annealed by the learned potential PET-MAD. The amorphous ones were 4 from NEP89. VASP, in r²SCAN+rVV10 without spin, then relaxed each glass's atoms at 0 K. Springs hindered gas molecules from forming while it was hot. The density is an input. So fast a quench leaves far more dangling bonds than a real film has, and the composition may really crystallise or unmix.", "cells": 4, "density": {"method": "It's an input.", "g_per_cm3": 2.37}, "pressure": {"method": "The static pressure at that density, in r²SCAN+rVV10 by our DFT code.", "known_error": "It was within 1.5 GPa of VASP's in 19 films. It depends on the quench, and isn't a prediction of a deposited film's stress.", "gpa": 3.3}, "thermal_conductivity": {"method": "Calculated by the harmonic theory of Allen and Feldman, in r²SCAN+rVV10 without spin, by our plane-wave PAW DFT code. That relaxed each cell's atoms again at its volume, to 0.003 eV/Å, and found its force constants by perturbation theory, at 500 eV and the k-point (¼, ¼, ¼). They were interpolated to 4×4×4 wavevectors. The long-ranged forces of the Born charges are left out in every cell, where the filled and empty levels at that k-point, which may be a defect's, lie within 0.5 eV, and the levels there are smeared by 0.05 eV. A mode's diffusivity sums its couplings to the others by the heat flux, and we gave that sum's delta function a Gaussian's standard deviation of 2.6 meV, which is four spacings of the lower half of the modes. The modes have Bose–Einstein statistics, and the structure is frozen at every temperature. Anharmonicity, the long free paths of sound waves, any electrons' heat and a film's interfaces are left out.", "known_error": "It failed its check, and can read far too low. For 17 films of silicon nitride, silicon and carbon at room temperature, it gave a median 0.7 of the measured value, and 0.4 to 1.0 for eight in ten. It told them apart no better than one constant does. Hydrogenated silicon came out at a third of the measured value, and a bulk diamond-like carbon at under a tenth. Three carbon films read 0.8 to 1.5 at room temperature, and 0.4 to 0.9 at 100 K.", "numerical_tests": "In tests on ten networks' cells, more k-points moved the value at 300 K by 1% or less, and the Born charges' forces by up to 3%. Twice the atoms raised silicon's by 11%. VASP's force constants, with our own sum, agreed within about 1% in one cell.", "cautions": ["Some of these results are doubtful; see the notes after them."], "at_300_k_w_per_m_k": 1.71, "its_standard_error_over_the_cells": 0.04, "by_cell_at_300_k_w_per_m_k": {"1": 1.81, "2": 1.74, "3": 1.63, "4": 1.67}, "thermal_diffusivity_at_300_k_mm2_per_s": 0.926, "by_temperature_w_per_m_k": {"100 K": 0.419, "150 K": 0.768, "200 K": 1.12, "250 K": 1.44, "300 K": 1.71, "400 K": 2.13, "500 K": 2.4, "600 K": 2.59}, "notes_on_the_results": {"cautions": ["In every cell, halving or doubling the Gaussian changes the value at 100 K by 20 to 28%."]}}, "minimum_thermal_conductivity": {"method": "Cahill and Pohl's formula, for comparison, with the speeds of sound from Voigt's averages of VASP's r²SCAN+rVV10 elastic constants. For those a learned potential proposed how the ions follow a strain.", "known_error": "For 17 films, the value at 300 K was a median 0.75 of the measured one, and 0.55 to 1.5 for eight in ten. It told them apart no better than one constant does.", "longitudinal_and_transverse_speeds_km_per_s": [12.4, 7.23], "at_300_k_w_per_m_k": 1.9, "at_high_temperature_w_per_m_k": 3.8}, "thermodynamics": {"method": "Our harmonic sums over the same r²SCAN+rVV10 modes of our DFT code, at constant volume.", "known_error": "They weren't checked against measurements. They leave out anharmonicity, expansion, the glass transition and the configurational entropy.", "heat_capacity_j_per_g_k": {"100 K": 0.119, "150 K": 0.264, "200 K": 0.433, "250 K": 0.608, "300 K": 0.778, "400 K": 1.08, "500 K": 1.32, "600 K": 1.51}, "vibrational_entropy_at_300_k_j_per_k_and_mole_of_atoms": 5.1, "zero_point_energy_mev_per_atom": 178.0}, "vibrations": {"method": "Our sums over the same harmonic r²SCAN+rVV10 modes and Allen–Feldman diffusivities of our DFT code, with the cells pooled. A participation ratio is 1 where all atoms share a mode's energy equally.", "known_error": "They weren't checked against measurements. In four cells of various glasses, VASP's wavenumbers agreed within about 5 cm⁻¹ (root mean square). So small a cell describes the lowest band poorly, and overstates a localised mode's participation ratio.", "columns": ["per cent of the modes", "their mean diffusivity in mm²/s", "per cent of the conductivity at 300 K", "their mean participation ratio at Γ"], "by_wavenumber_per_cm": {"0 to 200": [2.7, 2.054, 16.9, 0.4], "200 to 400": [10.4, 1.082, 29.7, 0.44], "400 to 600": [14.3, 0.935, 26.6, 0.48], "600 to 800": [17.0, 0.735, 16.9, 0.48], "800 to 1000": [13.2, 0.63, 6.9, 0.37], "1000 to 1200": [12.4, 0.392, 2.3, 0.31], "1200 to 1400": [13.9, 0.163, 0.6, 0.24], "1400 to 1600": [10.2, 0.08, 0.1, 0.14], "1600 to 1800": [2.7, 0.028, 0.0, 0.06], "2000 to 2200": [0.1, 0.0, 0.0, 0.02], "2800 to 3000": [0.5, 0.0, 0.0, 0.01], "3000 to 3200": [1.1, 0.0, 0.0, 0.01], "3200 to 3400": [1.4, 0.001, 0.0, 0.01]}}, "notes_on_the_results": {"remarks": ["2 of the 6 melts ended with crystallites or stacked layers, and are left out."]}, "run_times": ["r²SCAN+rVV10 relaxation, perturbation theory and Allen–Feldman sums in our DFT code, 4 runs (109 to 110 atoms): 362 to 427 s each on 16 vCPUs (AMD EPYC)."]}